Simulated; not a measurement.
{"material": "amorphous Al₁O₁.₂₉N₀.₁₄ on 3C-SiC", "family": "amorphous insulators on silicon, germanium and other cubic channels", "design": {"channel": "3C-SiC", "host": "Al", "guest": null, "share": 0.2, "nitrogen": 0.1}, "what": "one periodic stack of amorphous Al₁O₁.₂₉N₀.₁₄ and 3C-SiC(001), with two interfaces", "formula": "Al42C60N8O71Si70", "method": "A stack is periodic, with two abrupt interfaces on 3C-SiC(001), and has no native oxide, interlayer, hydrogen or fixed charge. Both of the channel's faces end in Si. The insulator has just enough extra anions to take the electrons of the faces' cut bonds. The insulator was melted and quenched between the faces by the learned potential PET-MAD, with every mass set to 25 u, under restraints that keep the channel whole, its back bonds free of anions, the anions apart and the film unpolarised. Then r²SCAN relaxed it for up to about eight steps at one k-point, with the channel's inner planes held, and lined up the two sides by the potentials at their atoms. The insulator's edges are medians over 6 cells of the glass alone, which PET-MAD quenched and r²SCAN relaxed. They are from PBE0 with 1/ε∞ of exact exchange, in one snapshot of PET-MAD's zero-point and 300 K vibrations. The channel's edges are HSE06's at r²SCAN's lattice, with the valence edge raised as spin–orbit coupling raises r²SCAN's. The code is our DFT code, but for the channel's lattice and spin–orbit shift and the glass's ε∞, which are VASP's.", "check_against_measurements": {"summary": "This method failed its check, against internal photoemission from one group on 12 channels and photoemission from seven groups on silicon. Between channels, a change in the insulator's conduction edge over the channel's valence edge was 0.68 eV off (root mean square), where 0.5 was allowed and predicting no change gives 0.70. A change of insulator was 0.69 eV off for electrons, against 0.64, and 0.87 for holes, against 0.92. Without silica, both were about twice as far off as predicting no change. Against internal photoemission, the conduction edges of insulators other than silica lay 0.5 eV too low on silicon, on average, and 0.5 eV too high on germanium. Barriers for holes were 0.7 eV too high on average, and Al₂O₃'s and HfO₂'s on silicon 0.9 to 2.3 eV too high. Nine of the alloy channels weren't compared, SiGe among them. The channel's gap, which the barrier for electrons subtracts, is unchecked, as are the density, the permittivity and the bonds.", "properties": {}}, "caveats": ["The potential feels no long-range field, and it sets where the ions near the interface end up, and so the interface's dipole. Melting eight pairs again in r²SCAN moved their mean barriers by up to 0.7 eV, and the standard errors leave that out.", "A stack has a gap if r²SCAN gives it over 0.3 eV at its one k-point. The others are averaged in, and the mean is unsound if they are the majority.", "By our own rule, a cell is partly crystallised if its cations' strongest Bragg peak is over half a perfect crystal's. Glassy ones have 0.15 to 0.4 of it, and some lie between.", "The hybrid's gaps of these glasses can miss those of real films by about 2 eV either way. Silica's is 9.9 eV against a measured 8.9 (Afanas'ev and Stesmans, 2000)."], "this_stack": {"electron_barrier_ev": 2.941, "hole_barrier_ev": 1.319, "r2scan_gap_at_one_k_point_ev": 1.404}, "mean_of_all_stacks": {"electron_barrier_ev": 2.34, "hole_barrier_ev": 1.918, "percent_with_a_gap": 100.0}, "partly_crystallised": false, "strongest_bragg_peak_of_the_cations": 0.241, "mean_atom_of_the_channel_faces": {"bonds_to_insulator_anions": 2.05, "bonds_to_insulator_cations": 0.1, "bonds_along_the_face": 0.0, "share_with_under_four_bonds": 0.0}, "largest_force_left_ev_angstrom": 0.088, "quench_ps": 13.8, "structure_from_learned_potential": {"lattice_angstrom": [[8.708, 4.354, 0.0], [-4.354, 8.708, 0.0], [0.0, 0.0, 30.997]], "sites_fractional": [["Si", 0.0209, 0.9988, 0.4235], ["Si", 0.2937, 0.0974, 0.4155], ["Si", 0.2106, 0.4023, 0.4151], ["Si", 0.4934, 0.5, 0.4179], ["Si", 0.3865, 0.7969, 0.4165], ["Si", 0.6647, 0.9074, 0.4282], ["Si", 0.5687, 0.2034, 0.4287], ["Si", 0.9294, 0.3174, 0.4286], ["Si", 0.7943, 0.6169, 0.4278], ["Si", 0.1089, 0.7018, 0.4165], ["C", 0.2523, 0.2507, 0.3827], ["C", 0.3468, 0.9486, 0.3829], ["C", 0.4455, 0.6479, 0.384], ["C", 0.5459, 0.3476, 0.3874], ["C", 0.6416, 0.0584, 0.391], ["C", 0.7452, 0.7609, 0.3904], ["C", 0.851, 0.4563, 0.3918], ["C", 0.9488, 0.1534, 0.3921], ["C", 0.053, 0.8527, 0.3844], ["C", 0.1537, 0.5508, 0.3835], ["Si", 0.096, 0.2001, 0.3511], ["Si", 0.1983, 0.8998, 0.3489], ["Si", 0.3001, 0.5998, 0.3485], ["Si", 0.4021, 0.2994, 0.3494], ["Si", 0.5005, 0.002, 0.3511], ["Si", 0.6013, 0.702, 0.3516], ["Si", 0.7022, 0.3995, 0.3535], ["Si", 0.7974, 0.1025, 0.3549], ["Si", 0.8971, 0.8034, 0.3524], ["Si", 0.9969, 0.5012, 0.3515], ["C", 0.15, 0.05, 0.3161], ["C", 0.45, 0.15, 0.3161], ["C", 0.35, 0.45, 0.3161], ["C", 0.65, 0.55, 0.3161], ["C", 0.55, 0.85, 0.3161], ["C", 0.85, 0.95, 0.3161], ["C", 0.75, 0.25, 0.3161], ["C", 0.05, 0.35, 0.3161], ["C", 0.95, 0.65, 0.3161], ["C", 0.25, 0.75, 0.3161], ["Si", 0.0, 0.0, 0.2809], ["Si", 0.3, 0.1, 0.2809], ["Si", 0.2, 0.4, 0.2809], ["Si", 0.5, 0.5, 0.2809], ["Si", 0.4, 0.8, 0.2809], ["Si", 0.7, 0.9, 0.2809], ["Si", 0.6, 0.2, 0.2809], ["Si", 0.9, 0.3, 0.2809], ["Si", 0.8, 0.6, 0.2809], ["Si", 0.1, 0.7, 0.2809], ["C", 0.25, 0.25, 0.2458], ["C", 0.35, 0.95, 0.2458], ["C", 0.45, 0.65, 0.2458], ["C", 0.55, 0.35, 0.2458], ["C", 0.65, 0.05, 0.2458], ["C", 0.75, 0.75, 0.2458], ["C", 0.85, 0.45, 0.2458], ["C", 0.95, 0.15, 0.2458], ["C", 0.05, 0.85, 0.2458], ["C", 0.15, 0.55, 0.2458], ["Si", 0.1, 0.2, 0.2107], ["Si", 0.2, 0.9, 0.2107], ["Si", 0.3, 0.6, 0.2107], ["Si", 0.4, 0.3, 0.2107], ["Si", 0.5, 1.0, 0.2107], ["Si", 0.6, 0.7, 0.2107], ["Si", 0.7, 0.4, 0.2107], ["Si", 0.8, 0.1, 0.2107], ["Si", 0.9, 0.8, 0.2107], ["Si", 1.0, 0.5, 0.2107], ["C", 0.15, 0.05, 0.1756], ["C", 0.45, 0.15, 0.1756], ["C", 0.35, 0.45, 0.1756], ["C", 0.65, 0.55, 0.1756], ["C", 0.55, 0.85, 0.1756], ["C", 0.85, 0.95, 0.1756], ["C", 0.75, 0.25, 0.1756], ["C", 0.05, 0.35, 0.1756], ["C", 0.95, 0.65, 0.1756], ["C", 0.25, 0.75, 0.1756], ["Si", 0.0, 0.0, 0.1405], ["Si", 0.3, 0.1, 0.1405], ["Si", 0.2, 0.4, 0.1405], ["Si", 0.5, 0.5, 0.1405], ["Si", 0.4, 0.8, 0.1405], ["Si", 0.7, 0.9, 0.1405], ["Si", 0.6, 0.2, 0.1405], ["Si", 0.9, 0.3, 0.1405], ["Si", 0.8, 0.6, 0.1405], ["Si", 0.1, 0.7, 0.1405], ["C", 0.25, 0.25, 0.1054], ["C", 0.35, 0.95, 0.1054], ["C", 0.45, 0.65, 0.1054], ["C", 0.55, 0.35, 0.1054], ["C", 0.65, 0.05, 0.1054], ["C", 0.75, 0.75, 0.1054], ["C", 0.85, 0.45, 0.1054], ["C", 0.95, 0.15, 0.1054], ["C", 0.05, 0.85, 0.1054], ["C", 0.15, 0.55, 0.1054], ["Si", 0.1032, 0.1993, 0.0712], ["Si", 0.1994, 0.8951, 0.0705], ["Si", 0.2961, 0.5966, 0.0685], ["Si", 0.3988, 0.2994, 0.0709], ["Si", 0.502, 0.9985, 0.0707], ["Si", 0.6033, 0.7026, 0.0692], ["Si", 0.7004, 0.4021, 0.0714], ["Si", 0.7982, 0.1015, 0.0725], ["Si", 0.8961, 0.8011, 0.0698], ["Si", 0.0028, 0.5004, 0.069], ["C", 0.1516, 0.0468, 0.0373], ["C", 0.4501, 0.1489, 0.0372], ["C", 0.3478, 0.4447, 0.0334], ["C", 0.6532, 0.5501, 0.0336], ["C", 0.5554, 0.8523, 0.0326], ["C", 0.8459, 0.9571, 0.0369], ["C", 0.7494, 0.2513, 0.038], ["C", 0.0584, 0.3478, 0.0334], ["C", 0.9451, 0.6515, 0.0323], ["C", 0.244, 0.7453, 0.0315], ["Si", 0.9968, 0.0109, 0.0052], ["Si", 0.306, 0.0822, 0.0035], ["Si", 0.2158, 0.3691, 0.9942], ["Si", 0.4981, 0.5019, 0.0014], ["Si", 0.4025, 0.7949, 0.0003], ["Si", 0.6993, 0.9338, 0.9976], ["Si", 0.5947, 0.2132, 0.0041], ["Si", 0.9048, 0.283, 0.0058], ["Si", 0.8049, 0.5758, 0.9977], ["Si", 0.0846, 0.717, 0.9942], ["O", 0.6644, 0.4243, 0.8939], ["O", 0.087, 0.3555, 0.4456], ["Al", 0.2047, 0.2076, 0.771], ["O", 0.0565, 0.5464, 0.645], ["N", 0.9703, 0.7675, 0.5467], ["Al", 0.9247, 0.7788, 0.4917], ["Al", 0.3283, 0.8847, 0.6626], ["O", 0.0364, 0.8787, 0.9754], ["O", 0.2775, 0.1435, 0.5906], ["O", 0.815, 0.3899, 0.815], ["Al", 0.2737, 0.4041, 0.6987], ["N", 0.7753, 0.8231, 0.6356], ["O", 0.7878, 0.1836, 0.8617], ["O", 0.6785, 0.9495, 0.8395], ["Al", 0.6939, 0.6539, 0.6362], ["Al", 0.0626, 0.9815, 0.8012], ["Al", 0.7221, 0.9422, 0.7776], ["Al", 0.6222, 0.6298, 0.5046], ["O", 0.7762, 0.6187, 0.9459], ["O", 0.6261, 0.0829, 0.6589], ["N", 0.316, 0.4098, 0.6408], ["O", 0.5381, 0.8505, 0.7824], ["N", 0.4442, 0.8892, 0.6117], ["O", 0.8514, 0.4141, 0.9761], ["O", 0.452, 0.5865, 0.5177], ["O", 0.1932, 0.0229, 0.6674], ["Al", 0.0072, 0.735, 0.8382], ["O", 0.0167, 0.1035, 0.8431], ["Al", 0.4984, 0.2462, 0.5218], ["O", 0.1531, 0.5804, 0.5073], ["O", 0.7776, 0.4849, 0.6249], ["O", 0.7301, 0.9869, 0.5707], ["Al", 0.9547, 0.4045, 0.6248], ["O", 0.0119, 0.9951, 0.5998], ["Al", 0.5628, 0.5539, 0.8661], ["O", 0.9484, 0.9298, 0.4635], ["O", 0.966, 0.3967, 0.8929], ["O", 0.9199, 0.8425, 0.8794], ["O", 0.7027, 0.9792, 0.4736], ["Al", 0.7157, 0.1534, 0.701], ["O", 0.2879, 0.8533, 0.5394], ["Al", 0.8826, 0.4119, 0.5243], ["O", 0.8636, 0.3262, 0.4761], ["Al", 0.4658, 0.0069, 0.7539], ["Al", 0.6048, 0.4665, 0.7125], ["Al", 0.2801, 0.6955, 0.8389], ["O", 0.3527, 0.9417, 0.9764], ["O", 0.0899, 0.0747, 0.7561], ["O", 0.5857, 0.787, 0.5338], ["O", 0.6372, 0.085, 0.7522], ["Al", 0.5769, 0.7467, 0.7293], ["O", 0.8918, 0.9213, 0.8002], ["O", 0.2112, 0.4466, 0.9489], ["Al", 0.1542, 0.7246, 0.5429], ["Al", 0.3574, 0.9919, 0.5678], ["O", 0.3052, 0.5788, 0.794], ["O", 0.3475, 0.452, 0.4463], ["O", 0.2592, 0.215, 0.9759], ["Al", 0.8481, 0.0063, 0.8539], ["O", 0.7332, 0.8397, 0.7296], ["O", 0.5622, 0.6114, 0.5979], ["O", 0.189, 0.261, 0.7177], ["O", 0.1078, 0.3367, 0.8039], ["Al", 0.6302, 0.9576, 0.5243], ["Al", 0.6465, 0.4571, 0.5841], ["Al", 0.0662, 0.1271, 0.6992], ["Al", 0.4394, 0.7265, 0.5672], ["O", 0.5975, 0.6272, 0.6837], ["O", 0.5188, 0.8349, 0.4452], ["N", 0.1289, 0.5997, 0.8569], ["O", 0.3366, 0.3342, 0.5322], ["O", 0.7655, 0.8663, 0.9558], ["O", 0.7695, 0.6968, 0.4769], ["Al", 0.1224, 0.5197, 0.7893], ["Al", 0.6781, 0.3162, 0.8455], ["O", 0.9533, 0.6222, 0.7938], ["O", 0.4207, 0.1396, 0.4456], ["O", 0.3548, 0.1167, 0.7804], ["O", 0.966, 0.3699, 0.5698], ["O", 0.6247, 0.5456, 0.447], ["O", 0.2474, 0.7512, 0.4429], ["Al", 0.4596, 0.4938, 0.7816], ["O", 0.9491, 0.148, 0.9774], ["O", 0.6405, 0.0796, 0.9763], ["O", 0.7118, 0.3307, 0.7051], ["N", 0.4482, 0.7013, 0.8642], ["Al", 0.7789, 0.5627, 0.7966], ["O", 0.2489, 0.7149, 0.6661], ["Al", 0.9026, 0.7774, 0.9324], ["O", 0.7065, 0.6532, 0.8431], ["Al", 0.8187, 0.4558, 0.9199], ["O", 0.4535, 0.6478, 0.976], ["O", 0.2733, 0.6396, 0.5798], ["O", 0.0301, 0.2455, 0.6483], ["Al", 0.1208, 0.1116, 0.6193], ["O", 0.5439, 0.3109, 0.5765], ["Al", 0.6303, 0.9548, 0.6209], ["Al", 0.5818, 0.7988, 0.8371], ["O", 0.4295, 0.4171, 0.73], ["O", 0.5505, 0.3561, 0.9775], ["O", 0.1562, 0.8368, 0.8196], ["Al", 0.236, 0.5722, 0.6286], ["O", 0.7248, 0.4968, 0.5338], ["O", 0.884, 0.0644, 0.6991], ["O", 0.4855, 0.0686, 0.5335], ["O", 0.974, 0.6579, 0.4452], ["Al", 0.8555, 0.8803, 0.6881], ["Al", 0.9586, 0.2848, 0.8418], ["Al", 0.3051, 0.4938, 0.5067], ["O", 0.1492, 0.5263, 0.7288], ["Al", 0.1062, 0.521, 0.9091], ["O", 0.4375, 0.8828, 0.7108], ["Al", 0.8847, 0.8848, 0.5853], ["Al", 0.3595, 0.3112, 0.593], ["N", 0.6206, 0.5777, 0.763], ["Al", 0.0928, 0.6557, 0.692], ["O", 0.1641, 0.0566, 0.4449], ["O", 0.5229, 0.4067, 0.8293], ["O", 0.6037, 0.2673, 0.4762], ["O", 0.9954, 0.7898, 0.7054], ["N", 0.0407, 0.6511, 0.946]]}, "structure_after_r2scan": {"lattice_angstrom": [[8.708, 4.354, 0.0], [-4.354, 8.708, 0.0], [0.0, 0.0, 30.997]], "sites_fractional": [["Si", 0.0212, 0.996, 0.4238], ["Si", 0.2945, 0.0969, 0.4153], ["Si", 0.2117, 0.4021, 0.4154], ["Si", 0.494, 0.499, 0.4179], ["Si", 0.3881, 0.797, 0.4161], ["Si", 0.667, 0.9062, 0.428], ["Si", 0.5699, 0.2026, 0.4283], ["Si", 0.9295, 0.3134, 0.428], ["Si", 0.7969, 0.6147, 0.4276], ["Si", 0.1115, 0.7009, 0.416], ["C", 0.2533, 0.2507, 0.3827], ["C", 0.3472, 0.9482, 0.3826], ["C", 0.4463, 0.6473, 0.3839], ["C", 0.5465, 0.3473, 0.3872], ["C", 0.6431, 0.0577, 0.3909], ["C", 0.7468, 0.7597, 0.3905], ["C", 0.8516, 0.4545, 0.3917], ["C", 0.9494, 0.1507, 0.3918], ["C", 0.0538, 0.8517, 0.3841], ["C", 0.1557, 0.55, 0.3831], ["Si", 0.0968, 0.2, 0.3515], ["Si", 0.1987, 0.8999, 0.349], ["Si", 0.3013, 0.5999, 0.3486], ["Si", 0.4026, 0.2993, 0.3496], ["Si", 0.501, 0.0021, 0.3513], ["Si", 0.6021, 0.7019, 0.352], ["Si", 0.7026, 0.3992, 0.3537], ["Si", 0.798, 0.1017, 0.3549], ["Si", 0.8977, 0.8029, 0.3526], ["Si", 0.9978, 0.5008, 0.3519], ["C", 0.15, 0.05, 0.3161], ["C", 0.45, 0.15, 0.3161], ["C", 0.35, 0.45, 0.3161], ["C", 0.65, 0.55, 0.3161], ["C", 0.55, 0.85, 0.3161], ["C", 0.85, 0.95, 0.3161], ["C", 0.75, 0.25, 0.3161], ["C", 0.05, 0.35, 0.3161], ["C", 0.95, 0.65, 0.3161], ["C", 0.25, 0.75, 0.3161], ["Si", 0.0, 0.0, 0.2809], ["Si", 0.3, 0.1, 0.2809], ["Si", 0.2, 0.4, 0.2809], ["Si", 0.5, 0.5, 0.2809], ["Si", 0.4, 0.8, 0.2809], ["Si", 0.7, 0.9, 0.2809], ["Si", 0.6, 0.2, 0.2809], ["Si", 0.9, 0.3, 0.2809], ["Si", 0.8, 0.6, 0.2809], ["Si", 0.1, 0.7, 0.2809], ["C", 0.25, 0.25, 0.2458], ["C", 0.35, 0.95, 0.2458], ["C", 0.45, 0.65, 0.2458], ["C", 0.55, 0.35, 0.2458], ["C", 0.65, 0.05, 0.2458], ["C", 0.75, 0.75, 0.2458], ["C", 0.85, 0.45, 0.2458], ["C", 0.95, 0.15, 0.2458], ["C", 0.05, 0.85, 0.2458], ["C", 0.15, 0.55, 0.2458], ["Si", 0.1, 0.2, 0.2107], ["Si", 0.2, 0.9, 0.2107], ["Si", 0.3, 0.6, 0.2107], ["Si", 0.4, 0.3, 0.2107], ["Si", 0.5, 1.0, 0.2107], ["Si", 0.6, 0.7, 0.2107], ["Si", 0.7, 0.4, 0.2107], ["Si", 0.8, 0.1, 0.2107], ["Si", 0.9, 0.8, 0.2107], ["Si", 1.0, 0.5, 0.2107], ["C", 0.15, 0.05, 0.1756], ["C", 0.45, 0.15, 0.1756], ["C", 0.35, 0.45, 0.1756], ["C", 0.65, 0.55, 0.1756], ["C", 0.55, 0.85, 0.1756], ["C", 0.85, 0.95, 0.1756], ["C", 0.75, 0.25, 0.1756], ["C", 0.05, 0.35, 0.1756], ["C", 0.95, 0.65, 0.1756], ["C", 0.25, 0.75, 0.1756], ["Si", 0.0, 0.0, 0.1405], ["Si", 0.3, 0.1, 0.1405], ["Si", 0.2, 0.4, 0.1405], ["Si", 0.5, 0.5, 0.1405], ["Si", 0.4, 0.8, 0.1405], ["Si", 0.7, 0.9, 0.1405], ["Si", 0.6, 0.2, 0.1405], ["Si", 0.9, 0.3, 0.1405], ["Si", 0.8, 0.6, 0.1405], ["Si", 0.1, 0.7, 0.1405], ["C", 0.25, 0.25, 0.1054], ["C", 0.35, 0.95, 0.1054], ["C", 0.45, 0.65, 0.1054], ["C", 0.55, 0.35, 0.1054], ["C", 0.65, 0.05, 0.1054], ["C", 0.75, 0.75, 0.1054], ["C", 0.85, 0.45, 0.1054], ["C", 0.95, 0.15, 0.1054], ["C", 0.05, 0.85, 0.1054], ["C", 0.15, 0.55, 0.1054], ["Si", 0.1035, 0.1986, 0.0709], ["Si", 0.1992, 0.8945, 0.0702], ["Si", 0.2966, 0.5964, 0.0685], ["Si", 0.399, 0.2987, 0.0707], ["Si", 0.5023, 0.9982, 0.0704], ["Si", 0.6033, 0.7019, 0.0689], ["Si", 0.7007, 0.4014, 0.0711], ["Si", 0.7982, 0.1005, 0.0723], ["Si", 0.8965, 0.8002, 0.0696], ["Si", 0.0027, 0.4997, 0.0688], ["C", 0.1514, 0.0456, 0.0371], ["C", 0.45, 0.1482, 0.037], ["C", 0.3483, 0.4442, 0.0339], ["C", 0.6528, 0.5494, 0.0335], ["C", 0.5555, 0.8517, 0.0326], ["C", 0.8459, 0.9559, 0.0367], ["C", 0.7494, 0.2503, 0.0379], ["C", 0.0586, 0.3469, 0.0334], ["C", 0.9454, 0.6503, 0.0322], ["C", 0.2443, 0.7446, 0.0316], ["Si", 0.9966, 0.009, 0.0049], ["Si", 0.3058, 0.0815, 0.0032], ["Si", 0.2175, 0.3681, 0.9945], ["Si", 0.4977, 0.5008, 0.0014], ["Si", 0.4024, 0.7945, 0.0004], ["Si", 0.6995, 0.9323, 0.9971], ["Si", 0.5948, 0.2119, 0.0037], ["Si", 0.9053, 0.2817, 0.0058], ["Si", 0.8042, 0.5752, 0.9974], ["Si", 0.0856, 0.7141, 0.9938], ["O", 0.6769, 0.4136, 0.8946], ["O", 0.0856, 0.3559, 0.4445], ["Al", 0.2184, 0.1964, 0.7716], ["O", 0.0688, 0.5329, 0.645], ["N", 0.9791, 0.7574, 0.5468], ["Al", 0.9315, 0.7712, 0.4921], ["Al", 0.3414, 0.872, 0.6636], ["O", 0.0351, 0.8757, 0.9752], ["O", 0.2886, 0.1324, 0.5915], ["O", 0.8271, 0.3776, 0.8156], ["Al", 0.2875, 0.3913, 0.6994], ["N", 0.7874, 0.8112, 0.636], ["O", 0.7999, 0.1722, 0.8624], ["O", 0.6919, 0.9369, 0.8402], ["Al", 0.7057, 0.6419, 0.6368], ["Al", 0.0756, 0.9714, 0.8023], ["Al", 0.7352, 0.9281, 0.7784], ["Al", 0.6306, 0.6181, 0.5055], ["O", 0.78, 0.6169, 0.9454], ["O", 0.6392, 0.0701, 0.6599], ["N", 0.3301, 0.3995, 0.6417], ["O", 0.5526, 0.8373, 0.7832], ["N", 0.456, 0.8769, 0.6122], ["O", 0.8523, 0.4128, 0.9763], ["O", 0.4615, 0.5754, 0.5181], ["O", 0.2041, 0.0091, 0.6677], ["Al", 0.0198, 0.7244, 0.8387], ["O", 0.0292, 0.094, 0.8437], ["Al", 0.5049, 0.2368, 0.5223], ["O", 0.1622, 0.5749, 0.5063], ["O", 0.7893, 0.4724, 0.6251], ["O", 0.7395, 0.9749, 0.5712], ["Al", 0.9665, 0.391, 0.6249], ["O", 0.0229, 0.9859, 0.5993], ["Al", 0.5745, 0.5417, 0.8669], ["O", 0.9524, 0.9235, 0.4638], ["O", 0.9757, 0.3909, 0.8934], ["O", 0.9309, 0.8334, 0.8796], ["O", 0.7079, 0.9725, 0.4738], ["Al", 0.7296, 0.1402, 0.7019], ["O", 0.2968, 0.843, 0.5409], ["Al", 0.8883, 0.3957, 0.5242], ["O", 0.8657, 0.3133, 0.4757], ["Al", 0.4798, 0.993, 0.7547], ["Al", 0.6184, 0.4533, 0.7134], ["Al", 0.293, 0.6851, 0.8394], ["O", 0.3523, 0.9405, 0.9765], ["O", 0.1027, 0.0636, 0.757], ["O", 0.5923, 0.7775, 0.5333], ["O", 0.6514, 0.0714, 0.7528], ["Al", 0.5906, 0.7324, 0.7304], ["O", 0.9049, 0.9114, 0.8005], ["O", 0.2182, 0.4467, 0.9496], ["Al", 0.163, 0.7147, 0.5433], ["Al", 0.3683, 0.981, 0.569], ["O", 0.3183, 0.5678, 0.7945], ["O", 0.3494, 0.4497, 0.4463], ["O", 0.2591, 0.214, 0.9758], ["Al", 0.8603, 0.9965, 0.8543], ["O", 0.7463, 0.8264, 0.7303], ["O", 0.5753, 0.6009, 0.5977], ["O", 0.2028, 0.2477, 0.718], ["O", 0.1201, 0.3256, 0.8042], ["Al", 0.6392, 0.948, 0.525], ["Al", 0.6574, 0.4448, 0.5848], ["Al", 0.0792, 0.1142, 0.7002], ["Al", 0.4497, 0.7154, 0.5679], ["O", 0.61, 0.6141, 0.6843], ["O", 0.5206, 0.8349, 0.4444], ["N", 0.1416, 0.589, 0.8566], ["O", 0.3436, 0.3246, 0.5331], ["O", 0.7656, 0.8635, 0.9556], ["O", 0.7765, 0.6865, 0.4777], ["Al", 0.1357, 0.5091, 0.7902], ["Al", 0.6907, 0.3046, 0.8466], ["O", 0.9654, 0.6108, 0.7944], ["O", 0.4224, 0.1378, 0.4449], ["O", 0.3678, 0.103, 0.7806], ["O", 0.9753, 0.3577, 0.5695], ["O", 0.6265, 0.5438, 0.4465], ["O", 0.2492, 0.7516, 0.4421], ["Al", 0.4727, 0.4822, 0.7824], ["O", 0.9494, 0.1468, 0.9774], ["O", 0.6406, 0.0782, 0.9761], ["O", 0.7258, 0.3177, 0.7057], ["N", 0.4608, 0.6894, 0.8648], ["Al", 0.7918, 0.5503, 0.7974], ["O", 0.2606, 0.7029, 0.6659], ["Al", 0.9048, 0.7741, 0.9328], ["O", 0.7188, 0.6404, 0.8438], ["Al", 0.8297, 0.4546, 0.9199], ["O", 0.4528, 0.6474, 0.9765], ["O", 0.2836, 0.6235, 0.579], ["O", 0.0411, 0.2328, 0.6487], ["Al", 0.1323, 0.099, 0.6202], ["O", 0.5532, 0.2997, 0.5767], ["Al", 0.6415, 0.9421, 0.622], ["Al", 0.5948, 0.7872, 0.8385], ["O", 0.443, 0.4043, 0.7309], ["O", 0.5492, 0.3548, 0.9775], ["O", 0.1684, 0.8268, 0.8204], ["Al", 0.2485, 0.56, 0.6288], ["O", 0.7324, 0.4826, 0.5338], ["O", 0.8977, 0.0509, 0.6997], ["O", 0.4941, 0.0588, 0.5337], ["O", 0.9778, 0.6548, 0.4443], ["Al", 0.8678, 0.8669, 0.6889], ["Al", 0.9711, 0.275, 0.8425], ["Al", 0.3123, 0.4862, 0.5089], ["O", 0.1627, 0.5134, 0.7293], ["Al", 0.1148, 0.517, 0.9092], ["O", 0.4507, 0.869, 0.7115], ["Al", 0.8957, 0.8748, 0.5859], ["Al", 0.37, 0.2996, 0.5943], ["N", 0.6345, 0.5645, 0.7635], ["Al", 0.1055, 0.6414, 0.6924], ["O", 0.1641, 0.0566, 0.444], ["O", 0.5361, 0.3948, 0.8299], ["O", 0.6051, 0.2645, 0.4759], ["O", 0.0071, 0.7749, 0.7051], ["N", 0.0442, 0.6469, 0.9457]]}, "definitions": "The barrier for holes is the channel's valence edge less the insulator's, and that for electrons is the insulator's conduction edge less the channel's. By our own rule, the glass's valence edge passes over one filled level for every 20 anions, which in oxides usually puts it 0.2 to 0.7 eV under the highest, and with nitrogen can put it further. Its conduction edge passes over up to as many empty levels that are spread over fewer than ten atoms.", "run_times": ["r²SCAN and HSE06 on the channel's crystal in our DFT code (8 atoms): 9 s on 16 vCPUs (AMD EPYC).", "melt, quench and vibrations of the glass with PET-MAD, 6 runs (124 atoms): 1,336 to 3,092 s each on 4 vCPUs (AMD EPYC, Intel Xeon).", "r²SCAN relaxation of the glass in our DFT code, 6 runs (124 atoms): 96 to 401 s each on 16 vCPUs (AMD EPYC, Intel Xeon).", "levels of the glass in our DFT code, once with HSE06 and twice with dielectric-dependent PBE0, 6 runs (124 atoms): 102 to 258 s each on 16 vCPUs (AMD EPYC, Intel Xeon).", "melt and quench of the insulator on the channel with PET-MAD, 10 runs (251 atoms): 717 to 2,773 s each on 16 vCPUs (AMD EPYC, Intel Xeon).", "r²SCAN relaxation of the stack in our DFT code, 10 runs (251 atoms): 54 to 214 s each on 16 vCPUs (AMD EPYC, Intel Xeon)."]}